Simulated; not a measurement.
{"formula": "BaPb5Br12", "space_group": "C2/m", "property": "relaxed structure and formation energy", "method": {"name": "r²SCAN+rVV10", "program": "dft", "known_error": "On layered crystals in our tests, it missed measured formation enthalpies by 0.08 eV per atom and volumes by 1.9% on average. Its competing phases and elements may have used any of our builds. Put on one zero, their energies agreed within 0.13 meV per atom in nine of ten, but about one magnetic run in fifty ended in another state."}, "notes": ["The values with spin–orbit coupling rest on a further run, with no atom moved. All the others leave it out. In our tests on four compounds of Pb, formation energies lay 0.12 eV per atom below measured enthalpies on average without the coupling, and 0.03 below with it.", "The hull is built from a list of measured and predicted phases of these elements, in the same method. Most of those were relaxed by a learned potential and then loosely by DFT, which in a few left the potential's cell as it was.", "Without spin–orbit coupling, which lowers free atoms of Tl, Pb, Bi and Po, the cohesive energy is too high.", "A label such as Pb1 counts that element's sites, in the structure's order.", "The formation energy is relative to bcc Ba, fcc Pb and solid Br₂.", "Our list of phases has no other structure of this formula, so none was compared.", "Without spin–orbit coupling, the gap in r²SCAN+rVV10 of a halide of Tl or Pb is typically about 10% too narrow.", "With spin–orbit coupling a gap in r²SCAN+rVV10 is usually too narrow, so it needn't be nearer the real one than the gap without."], "caution": "Some of these results are doubtful; see the notes after them.", "values": {"formation_energy_eV_per_atom": -1.246, "energy_above_hull_meV_per_atom": 60, "cohesive_energy_eV_per_atom": 3.22, "band_gap_eV": 2.75, "density_g_per_cm3": 5.47, "volume_Å3_per_atom": 35.96, "magnetic_order": "none", "formation_energy_with_spin_orbit_eV_per_atom": -1.166, "band_gap_with_spin_orbit_eV": 2.22, "dimensions_of_bonding": 2, "is_polar": false, "nearest_neighbours_Å": {"Pb–Br": 3.03, "Ba–Br": 3.2}, "neighbours": {"Ba": "6 Br at 3.20 Å [BaBr₆ octahedron, angles 84 to 96°]", "Pb1 and Pb2": "6 Br at 3.03 to 3.07 Å [PbBr₆ octahedron, angles 84 to 96°]", "Pb3": "6 Br (2 at 3.04, 2 at 3.05 and 2 at 3.08 Å) [PbBr₆ octahedron, angles 84 to 96°]", "Br1 and Br3": "3 Pb at 3.04 to 3.08 Å", "Br2 and Br4": "2 Pb at 3.03 Å and 1 Ba at 3.20 Å"}, "lowest_mixture_of_other_formulas": [{"formula": "PbBr2", "space_group": "Pnma", "share_of_atoms": 0.833, "formation_energy_eV_per_atom": -1.055, "structure_is_from": "the Materials Project"}, {"formula": "BaBr2", "space_group": "Pnma", "share_of_atoms": 0.167, "formation_energy_eV_per_atom": -2.556, "structure_is_from": "the Materials Project"}], "energy_above_that_mixture_meV_per_atom": 60}, "structure": {"cell": {"a": 7.827, "b": 13.554, "c": 12.481, "beta": 102.07}, "sites": [["Ba", "2a", 0, 0, 0], ["Pb", "2d", 0, 0.5, 0.5], ["Pb", "4g", 0, 0.3333, 0], ["Pb", "4h", 0, 0.1666, 0.5], ["Br", "4i", 0.123, 0, 0.3668], ["Br", "4i", 0.3053, 0, 0.8648], ["Br", "8j", 0.1232, 0.333, 0.3707], ["Br", "8j", 0.2202, 0.1752, 0.1351]], "relaxed_in": "r²SCAN+rVV10", "before_relaxation": {"source": "a calculated one from the Alexandria database", "space_group": "C2/m", "cell": {"a": 7.897, "b": 13.779, "c": 13.74, "beta": 90.25}, "sites": [["Ba", "2a", 0, 0, 0], ["Pb", "2d", 0, 0.5, 0.5], ["Pb", "4g", 0, 0.3333, 0], ["Pb", "4h", 0, 0.1668, 0.5], ["Br", "4i", 0.1642, 0, 0.3826], ["Br", "4i", 0.3504, 0, 0.8786], ["Br", "8j", 0.1651, 0.3335, 0.3832], ["Br", "8j", 0.1751, 0.175, 0.1211]]}}, "notes_on_the_results": {"notes": ["DFT reaches this structure both by itself and after a learned potential has taken the relaxation's first steps. No distortion of lower symmetry was looked for, except any that an order of spins or orbitals brings, so the crystal may be unstable against one.", "Through its 6 Br, Ba shares edges with 6 Pb. Through their 6 Br, Pb1 and Pb3 each share edges with 6 Pb. Through its 6 Br, Pb2 shares edges with 3 Ba and 3 Pb.", "The strongest bonds, judged by their lengths, form layers, and the shortest contact between those is Br–Br at 3.84 Å.", "No moments survive from a start with parallel spins.", "Whether the band gap is direct is left open, since the calculated cell is nearly 3 copies of a smaller one, whose bands it folds together."]}, "run_times": {"relaxation_and_ground_state": ["The learned potential PET-MAD, first guess at the structure, which DFT may not use (18 atoms): 14 s on 4 vCPUs (AMD EPYC).", "r²SCAN+rVV10 single point, 2 runs (18 atoms, 18 k-points, spin-polarised): 13 to 16 s each on 16 vCPUs (Intel Xeon).", "r²SCAN+rVV10 single point (18 atoms, 12 k-points): 14 s on 4 vCPUs (Intel Xeon).", "r²SCAN+rVV10 relaxation, 4 runs (18 atoms): from 4 s (12 k-points, 2 steps) to 37 s (63 k-points, 2 steps) on 16 vCPUs, summing to 62 s.", "r²SCAN+rVV10 single point with band energies, 2 runs (18 atoms, 18 k-points): 10 s (bands at 24 k-points) and 19 s (bands at 62 k-points) on 16 vCPUs.", "r²SCAN+rVV10+SOC single point with band energies, 2 runs (18 atoms, 12 k-points): 22 s (bands at 13 k-points) and 48 s (with a search for the band edges over many further k-points) on 16 vCPUs.", "Together these used 53 vCPU-minutes."]}}